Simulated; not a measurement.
{"formula": "Tm6UO12", "space_group": "R-3", "property": "electronic permittivity and Born charges", "method": {"name": "HSE06 perturbation theory, with the ions held, on the structure from r²SCAN", "program": "our DFT code", "known_error": "In our tests of HSE06 on 19 crystals without moments, the electronic permittivity was typically 2% from the measured one, and at worst 35% too low, but no tested crystal had 4f in the core or had Pa or a heavier actinide."}, "notes": ["The indices and the reflectance, at normal incidence, hold well below the gap and above the vibrations, and the polarisability is by Clausius and Mossotti's relation. A single permittivity is a mean over directions, and the single index and the reflectance follow from the mean electronic permittivity. The principal indices are listed lowest first, and the birefringence is their spread.", "Tensors have x along a and y in the plane of a and b, and a Born tensor is that of the atom at its site's listed position, with a row for each direction of the field. An element's sites are numbered in the structure's order.", "The structure's stability wasn't tested in HSE06.", "The values leave out spin–orbit coupling.", "The remaining notes are on the crystal's structure and ground state.", "Tm is calculated as trivalent, with its 4f electrons held in the core, so their moment and levels are left out. Its PAW file is pslibrary's, regenerated with an added f projector that was set by agreement with VASP.", "Tm's empty 4f level may really lie below the conduction band, and narrow the gap.", "Where empty 5f levels set the gap, that in r²SCAN can be far narrower than a hybrid functional's, and we haven't tested it against measurement.", "With spin–orbit coupling a gap in r²SCAN is usually too narrow, so it needn't be nearer the real one than the gap without.", "The ground state's values with spin–orbit coupling are our DFT code's without it, plus the changes that VASP finds in r²SCAN, since our DFT code can't add it with our PAW files that hold 4f electrons in the core."], "caution": "The crystal's structure or ground state is in some doubt; see the notes after the results.", "values": {"electronic_permittivity": 3.89, "refractive_index": 1.97, "principal_refractive_indices": [1.938, 1.991, 1.991], "birefringence": 0.053, "reflectance_below_the_gap": 0.107, "electronic_polarisability_Å3_per_formula_unit": 29.8, "electronic_permittivity_tensor": [[3.96, 0, 0], [0, 3.96, 0], [0, 0, 3.75]], "born_charges_e": [{"site": "Tm", "mean": 3.78, "tensor": [[3.85, 0.3, -0.3], [0.18, 3.73, -0.25], [-0.39, 0.21, 3.77]]}, {"site": "U", "mean": 5.91, "tensor": [[6.44, -0.22, 0], [0.22, 6.44, 0], [0, 0, 4.85]]}, {"site": "O1", "mean": -2.47, "tensor": [[-2.7, -0.28, -0.1], [-0.2, -2.45, 0.14], [-0.01, -0.03, -2.27]]}, {"site": "O2", "mean": -2.3, "tensor": [[-1.8, 0.75, -0.33], [0.72, -2.78, 0.92], [-0.36, 0.92, -2.31]]}]}, "structure": {"cell": {"a": 9.787, "c": 9.18}, "sites": [["Tm", "18f", 0.0356, 0.2499, 0.6403], ["U", "3a", 0, 0, 0], ["O", "18f", 0.029, 0.2187, 0.3964], ["O", "18f", 0.0331, 0.1976, 0.8851]], "relaxed_in": "r²SCAN", "starting_structure": "a calculated one from the Open Quantum Materials Database"}, "ground_state": {"method": "r²SCAN", "program": "our DFT code", "energy_above_hull_meV_per_atom": 0, "magnetic_order_without_4f_moments": "none"}, "notes_on_the_results": {"notes": ["The remaining notes are on the crystal's structure and ground state.", "The ground state's band edges weren't searched for again with spin–orbit coupling, so its gap with that may be too wide."]}, "run_times": {"this_property": ["Our DFT code, HSE06 single point (19 atoms, 3×3×3 k-mesh): 70 s on 16 vCPUs (AMD EPYC).", "Our DFT code, HSE06 DFPT permittivity and Born charges with their ground state (19 atoms, 3×3×3 k-mesh): 6.8 min on 16 vCPUs (AMD EPYC).", "Together these used 2.1 vCPU-hours."]}}